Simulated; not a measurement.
{"formula": "NaN3", "space_group": "R-3m", "property": "Bader charges", "method": {"name": "r²SCAN, with Bader's analysis of the density", "program": "our DFT code", "known_error": "In our tests on over 100 crystals, our DFT code's and VASP's mean charges of an element differed by 0.01 e in the median, and by about 0.3 e at most, in perchlorates, where our DFT code's match a calculation with all the electrons."}, "notes": ["Sites are numbered by element in the order of the structure's list, and are given only where an element's atoms differ by 0.05 e or more.", "A Bader charge is not an oxidation state: in a salt it's usually smaller, and in an alloy it also counts how the atoms share the space.", "Our own script averages the atoms' charges, and gives any maximum of the density on a bond between two like atoms of a non-metal or metalloid to those atoms.", "The remaining notes are on the crystal's structure and ground state.", "r²SCAN makes azides too stable beside N₂. So an azide can seem stable though the real one would release energy by giving off N₂.", "The gap in r²SCAN is typically 20 to 30% too narrow, by our tests."], "structure": {"cell": {"a": 3.61, "c": 15.253}, "sites": [["Na", "3a", 0, 0, 0], ["N", "3b", 0, 0, 0.5], ["N", "6c", 0, 0, 0.4231]], "relaxed_in": "r²SCAN", "starting_structure": "a calculated one from the Materials Project"}, "values": {"mean_charges_e": {"Na": 0.89, "N": -0.3}, "charges_of_unlike_sites_e": {"N1": -0.22, "N2": -0.33}, "mean_basin_volumes_Å3": {"Na": 8.7, "N": 16.2}}, "ground_state": {"method": "r²SCAN", "program": "our DFT code", "energy_above_hull_meV_per_atom": 0, "magnetic_order": "none"}, "notes_on_the_results": {"notes": ["The remaining notes are on the crystal's structure and ground state.", "The crystal's relaxation began in space group R3m with 4 atoms in the primitive cell, and ended within 0.03 Å of the higher symmetry of space group R-3m."]}, "run_times": {"this_property": ["Our DFT code, r²SCAN single point with Bader charges (4 atoms, 700 k-points): 4 s on 4 vCPUs (AMD EPYC)."]}}